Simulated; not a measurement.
{"formula": "La3RhZn", "space_group": "C2/m", "property": "Bader charges", "method": {"name": "r²SCAN, with Bader's analysis of the density", "program": "our DFT code", "known_error": "In our tests on over 100 crystals, our DFT code's and VASP's mean charges of an element differed by 0.01 e in the median, and by about 0.3 e at most, in perchlorates, where our DFT code's match a calculation with all the electrons."}, "notes": ["Sites are numbered by element in the order of the structure's list, and are given only where an element's atoms differ by 0.05 e or more.", "A Bader charge is not an oxidation state: in a salt it's usually smaller, and in an alloy it also counts how the atoms share the space.", "Our own script averages the atoms' charges, and gives any maximum of the density on a bond between two like atoms of a non-metal or metalloid to those atoms.", "Electrons between the atoms, as in an electride, count as an atom's unless the density has a maximum there."], "values": {"mean_charges_e": {"La": 0.95, "Rh": -1.62, "Zn": -1.24}, "charges_of_unlike_sites_e": {"La1": 1.11, "La2": 0.82, "La3": 0.93}, "mean_basin_volumes_Å3": {"La": 27.6, "Rh": 28.2, "Zn": 29.7}}, "structure": {"cell": {"a": 11.803, "b": 5.505, "c": 9.381, "beta": 112.64}, "sites": [["La", "4i", 0.1213, 0, 0.4152], ["La", "4i", 0.341, 0, 0.8512], ["La", "4i", 0.3768, 0, 0.2219], ["Rh", "4i", 0.392, 0, 0.5528], ["Zn", "4i", 0.0878, 0, 0.9546]], "relaxed_in": "r²SCAN", "starting_structure": "a calculated one from the Alexandria database"}, "ground_state": {"method": "r²SCAN", "program": "our DFT code", "energy_above_hull_meV_per_atom": 49, "magnetic_order": "none"}, "run_times": {"this_property": ["Our DFT code, r²SCAN single point with Bader charges (10 atoms, 405 k-points): 25 s on 16 vCPUs (Intel Xeon)."]}}